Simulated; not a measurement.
{"formula": "Rb2KScBr6", "space_group": "P2_1/c", "property": "effective masses", "method": {"name": "r²SCAN+rVV10 without spin–orbit coupling or phonons, as the bare bands' conductivity masses, averaged over each edge's carriers at 300 K", "program": "The DFT code and BoltzTraP2 26.3.1"}, "notes": ["A carrier's mass is the harmonic mean over directions.", "The distance to the next band is the least at one k-point, among the states within 0.1 eV of the edge.", "A density-of-states mass gives the effective density of states at 300 K, and can lie under the conductivity mass where a band isn't parabolic.", "Spin–orbit coupling splits a degenerate valence top, and can make the holes' density-of-states mass lighter.", "Coordinates of k are in the reciprocal axes of the conventional cell.", "The remaining notes are on the crystal's structure and ground state.", "The gap of a halide in r²SCAN+rVV10 is typically 25 to 35% too narrow, by our tests."], "caution": "Some of these results are doubtful; see the notes after them.", "values": {"electron_mass_mₑ": 8.8, "electron_masses_by_direction_mₑ": {"at 12° from the normal to the ab plane": 7.1, "along b": 8.3, "at 12° from a": 12}, "electron_density_of_states_mass_mₑ": 7.8, "effective_density_of_conduction_states_at_300_K_per_cm3": 5.4e+20, "conduction_bottom_at": "Γ", "distance_to_the_next_conduction_band_eV": 0.0, "hole_mass_mₑ": 22, "hole_masses_by_direction_mₑ": {"along b": 18, "at 2° from the normal to the bc plane": 24, "at 2° from c": 26}, "hole_density_of_states_mass_mₑ": 20, "effective_density_of_valence_states_at_300_K_per_cm3": 2.3e+21, "valence_top_at": "zone-boundary point k = (0, 0.5, 0.5)", "distance_to_the_next_valence_band_eV": 0.0}, "structure": {"cell": {"a": 7.596, "b": 8.206, "c": 13.537, "beta": 124.47}, "sites": [["Rb", "4e", 0.283, 0.0805, 0.753], ["K", "2a", 0, 0, 0], ["Sc", "2d", 0.5, 0, 0.5], ["Br", "4e", 0.1779, 0.0214, 0.2723], ["Br", "4e", 0.2539, 0.6692, 0.0444], ["Br", "4e", 0.3827, 0.2214, 0.0478]], "relaxed_in": "r²SCAN+rVV10", "starting_structure": "a calculated one from the Open Quantum Materials Database"}, "ground_state": {"method": "r²SCAN+rVV10", "program": "dft", "energy_above_hull_meV_per_atom": 12, "magnetic_order": "none"}, "notes_on_the_results": {"notes": ["Two bands meet at the valence top, to within 5 meV.", "HSE06 puts the valence top at zone-boundary point k = (0.5, 0, −1), so the holes' masses may differ from these.", "With spin–orbit coupling the valence top is at Γ, so the holes' masses may differ from these.", "The remaining notes are on the crystal's structure and ground state.", "Learned potentials relaxed some other structures of this formula and put them higher, and DFT didn't calculate them, so one may still be lower."], "on_the_method": {"known_error": "We have no test on bands as narrow as its electrons' and holes', whose masses depend strongly on the functional, and whose real carriers often hop as small polarons."}}, "run_times": {"this_property": ["r²SCAN+rVV10 single point with band energies, 6 runs (20 atoms, 18 k-points): from 7 s (bands at 5 k-points) to 37 s (bands at 320 k-points) on 16 vCPUs (AMD EPYC), summing to 2.0 min.", "r²SCAN+rVV10 single point with band energies (20 atoms, 18 k-points, bands at 1 k-point): 27 s on 4 vCPUs (Intel Xeon).", "BoltzTraP2, band interpolation and Boltzmann transport (20 atoms, 20 bands, 433 irreducible k-points): 15 s on 4 vCPUs (AMD EPYC).", "Together these used 35 vCPU-minutes."]}}